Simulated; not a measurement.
{"formula": "Cs2Co3S4", "space_group": "Ibam", "property": "orbital make-up of the electronic states", "method": {"name": "r²SCAN, with Löwdin's projections of the states", "program": "our DFT code", "known_error": "In our tests on 61 crystals, our DFT code and VASP agreed within 0.05 eV on a centre and 1 point on a share nine times in ten, but another choice of orbitals often changes a share by 10 to 60% of itself, and typically moves a centre by 0.1 eV, or by 0.3 for an early metal's d and 0.7 for a metal's p."}, "notes": ["Our DFT code projects the states on free atoms' orbitals, made orthogonal by Löwdin's method, and our own script averages over energy, so counts and shares are approximate.", "A shell's centre is the mean energy of the middle 80% of its filled states, over all its element's atoms, and its marks are the means around their 10% and 90% points. Its count includes its share of the bonds, so a formally empty shell has one too.", "Energies are from the valence-band top, and states are counted down to −12 eV, or −17 for Cs 5p and S 3p. A shell may have gaps between its marks, so its centre is a mean and needn't be a level. Weight in a distant band can pull a mark far out, and the centre too.", "The shares of the highest filled and the lowest empty state are means over any states that are degenerate with them. Those within 0.3 eV can differ, since a flatter band nearby can outweigh that state.", "The rest of the states lies in shells that aren't named, such as most elements' outer s, or in no orbital, as between the atoms. Most metals' empty p shells aren't projected on, so their neighbours' counts and shares take in part of that weight.", "The empty d shell of Cs isn't projected on, so the other atoms' shares take in part of that weight.", "These states are calculated without spin–orbit coupling, which would split Cs 5p.", "The remaining notes are on the crystal's structure and ground state.", "r²SCAN's large moments can open a gap in a chalcogenide or pnictide of Fe, Co or Ni that is really a metal, as FeSe is, though a real gap may also be over twice as wide.", "r²SCAN can choose the wrong magnetic order, or give one to a crystal that really has none."], "caution": "The crystal's structure or ground state is in some doubt; see the notes after the results.", "values": {"filled_shells": {"Cs 5p": {"electrons_per_atom": 6.0, "centre_eV": -9.01, "lower_mark_eV": -9.5, "upper_mark_eV": -8.5}, "Co 3d": {"electrons_per_atom": 7.5, "centre_eV": -2.49, "lower_mark_eV": -4.6, "upper_mark_eV": -0.5}, "S 3p": {"electrons_per_atom": 5.0, "centre_eV": -3.24, "lower_mark_eV": -5.0, "upper_mark_eV": -0.9}}, "shares_within_0.3_eV_of_the_valence_band_top_percent": {"Co 3d": 65, "S 3p": 32, "the rest": 2}, "shares_within_0.3_eV_of_the_conduction_band_bottom_percent": {"Co 3d": 79, "S 3p": 11, "the rest": 11}, "shares_of_the_highest_filled_state_percent": {"Co 3d": 57, "S 3p": 42, "the rest": 1}, "shares_of_the_lowest_empty_state_percent": {"Co 3d": 80, "S 3p": 7, "the rest": 13}}, "structure": {"cell": {"a": 5.679, "b": 11.233, "c": 13.86}, "sites": [["Cs", "8j", 0.2357, 0.3789, 0], ["Co", "4a", 0, 0, 0.25], ["Co", "8g", 0, 0.2656, 0.25], ["S", "16k", 0.2233, 0.133, 0.1616]], "relaxed_in": "r²SCAN", "starting_structure": "a measured one from the Crystallography Open Database"}, "ground_state": {"method": "r²SCAN", "program": "our DFT code", "energy_above_hull_meV_per_atom": 0, "magnetic_order": "antiferromagnetic"}, "notes_on_the_results": {"notes": ["The highest energy at which Cs 5p holds most of the states is −8.46 eV, and the next band begins 2.85 eV above that.", "The remaining notes are on the crystal's structure and ground state.", "Learned potentials relaxed some other structures of this formula and put them higher, and DFT didn't calculate them, so one may still be lower.", "A non-collinear magnetic order, of which none was calculated, is likely to be lower."]}, "run_times": {"this_property": ["Our DFT code, r²SCAN single point with density of states (18 atoms, 6×6×6 k-mesh, 11×11×11 k-mesh for the density of states, spin-polarised): 6.2 min on 16 vCPUs (AMD EPYC)."]}}